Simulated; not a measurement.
{"formula": "SrSc2Te4", "space_group": "Cmcm", "property": "orbital make-up of the electronic states", "method": {"name": "r²SCAN+rVV10, with Löwdin's projections of the states", "program": "our DFT code", "known_error": "In our tests on 61 crystals, our DFT code and VASP agreed within 0.05 eV on a centre and 1 point on a share nine times in ten, but another choice of orbitals often changes a share by 10 to 60% of itself, and typically moves a centre by 0.1 eV, or by 0.3 for an early metal's d and 0.7 for a metal's p."}, "notes": ["Our DFT code projects the states on free atoms' orbitals, made orthogonal by Löwdin's method, and our own script averages over energy, so counts and shares are approximate.", "A shell's centre is the mean energy of the middle 80% of its filled states, over all its element's atoms, and its marks are the means around their 10% and 90% points. Its count includes its share of the bonds, so a formally empty shell has one too.", "Energies are from the valence-band top, and states are counted down to −17 eV. A shell may have gaps between its marks, so its centre is a mean and needn't be a level. Weight in a distant band can pull a mark far out, and the centre too.", "The shares of the highest filled and the lowest empty state are means over any states that are degenerate with them. Those within 0.3 eV can differ, since a flatter band nearby can outweigh that state.", "The rest of the states lies in shells that aren't named, such as most elements' outer s, or in no orbital, as between the atoms. Most metals' empty p shells aren't projected on, so their neighbours' counts and shares take in part of that weight.", "The empty d shell of Sr is projected on for the shares, and not for the counts.", "The d shells of Sr and Sc are wide enough to take in part of the neighbours' states, so their weight in the filled states can be too high.", "These states are calculated without spin–orbit coupling, which would split Te 5p, and could mix or swap the make-up of the band edges.", "The remaining notes are on the crystal's structure and ground state.", "With spin–orbit coupling a gap in r²SCAN+rVV10 is usually too narrow, so it needn't be nearer the real one than the gap without."], "caution": "The crystal's structure or ground state is in some doubt; see the notes after the results.", "values": {"filled_shells": {"Sc 3d": {"electrons_per_atom": 1.7, "centre_eV": -2.5, "lower_mark_eV": null, "upper_mark_eV": -1.2}, "Te 5s": {"electrons_per_atom": 1.8, "centre_eV": -10.85, "lower_mark_eV": -11.4, "upper_mark_eV": -10.0}, "Te 5p": {"electrons_per_atom": 4.9, "centre_eV": -2.43, "lower_mark_eV": -4.0, "upper_mark_eV": -1.0}}, "shares_within_0.3_eV_of_the_valence_band_top_percent": {"Te 5p": 89, "Sc 3d": 7, "Sr 4d": 2, "the rest": 2}, "shares_within_0.3_eV_of_the_conduction_band_bottom_percent": {"Sc 3d": 78, "Sr 4d": 8, "Te 5p": 7, "Te 5s": 1, "the rest": 6}, "shares_of_the_highest_filled_state_percent": {"Te 5p": 94, "Sr 4d": 2, "Sc 3d": 1, "the rest": 2}, "shares_of_the_lowest_empty_state_percent": {"Sc 3d": 78, "Sr 4d": 12, "Te 5p": 4, "the rest": 6}}, "structure": {"cell": {"a": 4.253, "b": 13.859, "c": 14.584}, "sites": [["Sr", "4c", 0, 0.1129, 0.25], ["Sc", "8f", 0, 0.366, 0.067], ["Te", "4a", 0, 0, 0], ["Te", "4c", 0, 0.4365, 0.25], ["Te", "8f", 0, 0.2699, 0.6117]], "relaxed_in": "r²SCAN+rVV10", "starting_structure": "a calculated one from the Alexandria database"}, "ground_state": {"method": "r²SCAN+rVV10", "program": "our DFT code", "energy_above_hull_meV_per_atom": 33, "magnetic_order": "none"}, "notes_on_the_results": {"notes": ["Part of Sc 3d lies far down, among the s bands, which pull its lower mark down to −7.0 eV, so that isn't given as a value.", "The remaining notes are on the crystal's structure and ground state.", "The crystal lies 33 meV per atom above another structure of this formula, one from the Materials Project in space group Pnma.", "In r²SCAN+rVV10, a gap as narrow as this crystal's is often half the real one, or less."]}, "run_times": {"this_property": ["Our DFT code, r²SCAN+rVV10 single point with density of states, 2 runs (14 atoms, 147 k-points, 784-point k-mesh for the density of states): 60 to 66 s each on 16 vCPUs (AMD EPYC).", "Of these, the runs added for the analysis of the shells (methods run: r²SCAN+rVV10) used 16 vCPU-minutes.", "Of these, the runs added for the analysis of the band edges (methods run: r²SCAN+rVV10) used 18 vCPU-minutes.", "A calculation may also rest on runs that weren't added for it."]}}